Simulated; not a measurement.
{"formula": "NaZr2(PO4)3", "space_group": "R-3c", "property": "phonon spectrum", "method": {"name": "harmonic phonons by finite displacements in r²SCAN", "program": "The DFT code for the forces and phonopy 4.13 for the interpolation, with our own scripts for the force constants and sums", "known_error": "In our tests of r²SCAN on insulators without moments, the highest optical frequency at Γ, without any longitudinal shift, was typically 1.3% from the measured one (91 crystals) and the entropy at 298 K 1.2% (62), with nine in ten within about 6 and 4%, but one soft polar mode was 30% too low."}, "notes": ["The force constants are from frozen waves at 4 distinct wavevectors, on a superlattice that is at least 17 Å across.", "The LO–TO splitting is from Born charges and ε∞ found by perturbation theory with r²SCAN.", "The optical frequencies at Γ are without the shift of the longitudinal modes.", "The sums over the modes are given whether or not the crystal survives to each temperature, and leave out anharmonicity and thermal expansion.", "An instability between the calculated wavevectors could be missed, as could a weak one to a uniform strain.", "The Debye temperature is that of a Debye spectrum with the same mean frequency, and can lie far from the usual one, which rests on the sound waves.", "The dispersion's lines are in the reciprocal axes of the conventional cell, and run from Γ up to the wave that doubles the primitive cell. A point with * is interpolated, which is least sure for the lowest branches, and can make a real mode imaginary. At ζ = 0 the longitudinal modes have their shift for that direction. Only the lowest and the highest modes are listed, and … stands for the rest.", "Wavevectors q are in the reciprocal axes of the conventional cell.", "The remaining notes are on the crystal's structure and ground state.", "The gap in r²SCAN is typically 20 to 30% too narrow, by our tests."], "structure": {"cell": {"a": 8.857, "c": 22.667}, "sites": [["Na", "6b", 0, 0, 0], ["Zr", "12c", 0, 0, 0.1447], ["P", "18e", 0.2917, 0, 0.25], ["O", "36f", 0.0117, 0.1985, 0.1947], ["O", "36f", 0.0231, 0.1934, 0.9145]], "relaxed_in": "r²SCAN", "starting_structure": "a measured one from the Crystallography Open Database"}, "values": {"has_imaginary_modes": false, "highest_frequency_cm-1": 1239, "optical_frequencies_at_gamma_cm-1": [73, 73, 83, 86, 86, 90, 90, 96, 96, 111, 111, 126, 131, 132, 144, 145, 145, 153, 153, 155, 159, 159, 187, 190, 192, 192, 192, 196, 196, 198, 228, 228, 230, 230, 241, 241, 261, 261, 264, 288, 289, 289, 292, 292, 299, 299, 312, 312, 320, 320, 358, 376, 376, 408, 408, 415, 415, 417, 422, 426, 432, 432, 446, 548, 548, 553, 553, 555, 559, 568, 568, 571, 580, 580, 586, 631, 635, 635, 651, 651, 665, 1007, 1007, 1013, 1013, 1016, 1016, 1016, 1016, 1021, 1022, 1022, 1023, 1023, 1035, 1045, 1051, 1054, 1054, 1055, 1055, 1076, 1194, 1210, 1210], "highest_longitudinal_frequency_at_gamma_cm-1": 1239, "frequencies_at_zone_boundary_cm-1": {"q = (1/2, 0, 1/2)": [55, 55, 72, 72, 85, 85, 88, 88, 95, 95, 99, 99, 104, 104, 122, 122, 144, 144, 145, 145, 157, 157, 166, 166, 178, 178, 187, 187, 198, 198, 203, 203, 207, 207, 219, 219, 228, 228, 238, 238, 245, 245, 281, 281, 298, 298, 310, 310, 313, 313, 331, 331, 348, 348, 389, 389, 404, 404, 424, 424, 425, 425, 427, 427, 436, 436, 548, 548, 558, 558, 564, 564, 568, 568, 576, 576, 578, 578, 636, 636, 643, 643, 656, 656, 1008, 1008, 1010, 1010, 1013, 1013, 1019, 1019, 1024, 1024, 1027, 1027, 1038, 1038, 1051, 1051, 1055, 1055, 1063, 1063, 1193, 1193, 1210, 1210], "q = (0, 1/2, 1)": [61, 68, 73, 76, 84, 86, 88, 88, 91, 91, 92, 97, 98, 102, 103, 109, 109, 136, 140, 142, 150, 153, 156, 164, 164, 176, 190, 190, 195, 200, 202, 207, 216, 220, 220, 228, 229, 248, 256, 258, 260, 263, 283, 286, 291, 293, 305, 309, 309, 318, 322, 322, 336, 336, 385, 390, 393, 403, 416, 420, 425, 425, 430, 430, 432, 440, 548, 553, 554, 557, 561, 567, 568, 569, 571, 573, 576, 585, 635, 642, 646, 647, 652, 660, 1009, 1009, 1011, 1012, 1013, 1013, 1016, 1018, 1020, 1027, 1029, 1030, 1031, 1034, 1053, 1053, 1054, 1055, 1060, 1062, 1170, 1205, 1206, 1222], "q = (0, 0, 3/2)": [72, 72, 72, 72, 86, 86, 93, 93, 93, 93, 99, 99, 99, 99, 109, 109, 141, 141, 142, 142, 142, 142, 178, 178, 190, 190, 190, 190, 196, 196, 209, 209, 209, 209, 216, 216, 235, 235, 235, 235, 244, 244, 290, 290, 293, 293, 293, 293, 310, 310, 310, 310, 391, 391, 391, 391, 394, 394, 420, 420, 424, 424, 424, 424, 439, 439, 556, 556, 556, 556, 557, 557, 574, 574, 574, 574, 578, 578, 641, 641, 641, 641, 658, 658, 1007, 1007, 1007, 1007, 1014, 1014, 1014, 1014, 1026, 1026, 1026, 1026, 1034, 1034, 1055, 1055, 1055, 1055, 1061, 1061, 1175, 1175, 1228, 1228]}, "dispersion_cm-1": {"(ζ, 0, 0)": {"ζ = 0": [0, 0, 0, 73, 73, 83, 85, 87, 90, 91, 96, 98, 111, 111, 126, 131, 132, 144, 145, 145, "…", 1076, 1191, 1194, 1210, 1210], "ζ = 3/4*": [63, 63, 74, 75, 76, 83, 87, 87, 92, 93, 97, 97, 102, 105, 122, "…", 1066, 1166, 1194, 1215, 1227], "ζ = 3/2": [61, 68, 73, 76, 84, 86, 88, 88, 91, 91, 92, 97, 97, 102, 103, 109, "…", 1062, 1170, 1205, 1206, 1222]}, "(ζ, ζ, 0)": {"ζ = 0": [0, 0, 0, 73, 73, 83, 85, 87, 90, 91, 96, 98, 111, 111, 126, 131, 132, 144, 145, 145, "…", 1076, 1191, 1194, 1210, 1210], "ζ = 1/3*": [51, 59, 64, 67, 76, 78, 87, 90, 90, 93, 95, 99, 107, 108, 111, "…", 1062, 1183, 1202, 1202, 1218], "ζ = 1/2": [61, 68, 73, 76, 84, 86, 88, 88, 91, 91, 92, 97, 97, 102, 103, 109, "…", 1062, 1170, 1205, 1206, 1222]}, "(0, 0, ζ)": {"ζ = 0": [0, 0, 0, 73, 73, 83, 85, 85, 90, 90, 96, 96, 111, 111, 126, 131, 132, 144, 145, 145, 153, 153, 159, 159, 162, "…", 1076, 1127, 1210, 1210, 1239], "ζ = 3/4*": [42, 42, 56, 78, 78, 83, 83, 87, 91, 91, 93, 93, 118, 118, 123, 123, 128, 131, 131, 146, 146, 151, 170, "…", 1070, 1143, 1201, 1216, 1236], "ζ = 3/2": [72, 72, 72, 72, 86, 86, 93, 93, 93, 93, 99, 99, 99, 99, 109, 109, 141, 141, 142, 142, 142, 142, 178, 178, 190, 190, 190, 190, 196, 196, 209, 209, 209, 209, 216, 216, 235, 235, 235, 235, 244, 244, 290, 290, "…", 1034, 1034, 1055, 1055, 1055, 1055, 1061, 1061, 1175, 1175, 1228, 1228]}}, "density_of_states": {"bin_width_cm-1": 100, "percent_of_modes": [11, 17, 15, 9, 9, 11, 6, 0, 0, 0, 19, 2, 2]}, "mean_frequency_cm-1": 475, "mean_frequency_by_element_cm-1": {"Na": 130, "Zr": 234, "P": 655, "O": 499}, "debye_temperature_of_the_mean_frequency_K": 911, "widest_gap_cm-1": 340, "branch_groups": [{"branches": 42, "range_cm-1": [0, 265], "kinetic_energy_percent": {"O": 58, "Zr": 19, "Na": 14}}, {"branches": 24, "range_cm-1": [279, 446], "kinetic_energy_percent": {"O": 80, "Zr": 14}}, {"branches": 12, "range_cm-1": [547, 586], "kinetic_energy_percent": {"O": 61, "P": 36}}, {"branches": 6, "range_cm-1": [631, 665], "kinetic_energy_percent": {"O": 66, "P": 30}}, {"branches": 20, "range_cm-1": [1005, 1076], "kinetic_energy_percent": {"O": 72, "P": 27}}, {"branches": 4, "range_cm-1": [1127, 1239], "kinetic_energy_percent": {"O": 66, "P": 34}}], "zero_point_energy_meV_per_atom": 88.3, "vibrational_free_energy_meV_per_atom": {"50 K": 88, "100 K": 86, "200 K": 78, "298 K": 62, "600 K": -17, "1000 K": -173}, "vibrational_entropy_J_per_K_mol_atoms": {"50 K": 1.4, "100 K": 5.0, "200 K": 12.1, "298 K": 18.0, "600 K": 31.5, "1000 K": 43.1}, "isochoric_heat_capacity_J_per_K_mol_atoms": {"50 K": 3.1, "100 K": 7.5, "200 K": 13.2, "298 K": 16.6, "600 K": 21.6, "1000 K": 23.6}, "isochoric_specific_heat_at_298_K_J_per_g_K": 0.609, "mean_on_site_force_constant_N_per_m": {"Na": 29, "Zr": 404, "P": 1019, "O": 349}, "rms_displacement_along_one_axis_at_298_K_Å": {"Na": 0.173, "Zr": 0.068, "P": 0.074, "O": 0.111}, "rms_displacement_along_one_axis_at_0_K_Å": {"Na": 0.082, "Zr": 0.034, "P": 0.04, "O": 0.063}, "rms_displacement_by_axis_at_298_K_Å": {"Na": {"c": 0.102, "perpendicular to c": 0.199}, "Zr": {"c": 0.065, "perpendicular to c": 0.069}, "P": {"c": 0.08, "perpendicular to c": 0.07}, "O": {"c": 0.112, "perpendicular to c": 0.11}}}, "ground_state": {"method": "r²SCAN", "program": "dft", "energy_above_hull_meV_per_atom": 0, "magnetic_order": "none"}, "notes_on_the_results": {"notes": ["The zone's boundary is listed only where a wave doubles the cell. The softest mode there has 57% of its kinetic energy on O, 21% on Zr and 19% on P. O moves furthest."]}, "run_times": {"this_property": ["r²SCAN single point (36 atoms, 32 k-points): 21 s on 4 vCPUs (AMD EPYC).", "r²SCAN single point, 85 runs: from 10 s (36 atoms, 32 k-points) to 37 s (72 atoms, 16 k-points) on 16 vCPUs, summing to 36 min.", "r²SCAN DFPT permittivity and Born charges with their ground state (36 atoms, 25 k-points, further k-points of its own for the field's response): 22 s on 16 vCPUs (AMD EPYC).", "phonopy, phonon spectrum and thermal properties from given force constants (36 atoms): 10 s on 4 vCPUs (AMD EPYC).", "phonopy, phonon density of states from given force constants (36 atoms): 5 s on 4 vCPUs (AMD EPYC).", "phonopy, phonon dispersion from given force constants (36 atoms): 2 s on 4 vCPUs (AMD EPYC).", "Together these used 9.7 vCPU-hours."]}}